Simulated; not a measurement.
{"formula": "ZrS2", "space_group": "R-3m", "property": "electronic permittivity and Born charges", "method": {"name": "HSE06 perturbation theory, with the ions held, on the structure from r²SCAN+rVV10", "program": "dft", "known_error": "In our tests of HSE06 on 19 crystals without moments, the electronic permittivity was typically 2% from the measured one, and at worst 35% too low."}, "notes": ["The indices and the reflectance, at normal incidence, hold well below the gap and above the vibrations, and the polarisability is by Clausius and Mossotti's relation. A single permittivity is a mean over directions, and the single index and the reflectance follow from the mean electronic permittivity. The principal indices are listed lowest first, and the birefringence is their spread.", "Tensors have x along a and y in the plane of a and b, and a Born tensor is that of the atom at its site's listed position, with a row for each direction of the field.", "The structure's stability wasn't tested in HSE06."], "caution": "Some of these results are doubtful; see the notes after them.", "structure": {"cell": {"a": 3.679, "c": 17.975}, "sites": [["Zr", "3a", 0, 0, 0], ["S", "6c", 0, 0, 0.2532]], "relaxed_in": "r²SCAN+rVV10", "starting_structure": "a calculated one from the Alexandria database"}, "values": {"electronic_permittivity": 7.08, "refractive_index": 2.66, "principal_refractive_indices": [2.103, 2.901, 2.901], "birefringence": 0.798, "reflectance_below_the_gap": 0.206, "electronic_polarisability_Å3_per_formula_unit": 11.2, "electronic_permittivity_tensor": [[8.42, 0, 0], [0, 8.42, 0], [0, 0, 4.42]], "born_charges_e": [{"site": "Zr", "mean": 5.09, "tensor": [[6.65, 0, 0], [0, 6.65, 0], [0, 0, 1.97]]}, {"site": "S", "mean": -2.55, "tensor": [[-3.33, 0, 0], [0, -3.33, 0], [0, 0, -0.99]]}]}, "measured": ["Measured on ZrS2 (CdI2 type, P-3m1): electronic permittivity 9.23 (in the basal plane, 298 K, infrared reflectance).", "Measured on ZrS2 (P-3m1): electronic permittivity 9.23 (in the basal plane, infrared reflectivity).", "Measured on ZrS2 (P-3m1): refractive index 1.74 (at 589 nm, least principal value).", "Measured on ZrS2 (P-3m1): refractive index 3.14 (at 589 nm, middle principal value)."], "ground_state": {"method": "r²SCAN+rVV10", "program": "dft", "energy_above_hull_meV_per_atom": 8, "magnetic_order": "none"}, "notes_on_the_results": {"notes": ["Those differ slightly, which adds to the error of any difference between the runs, and can by itself fail a check.", "The field's first k-mesh was too coarse, so HSE06's response is from a finer one.", "Where the gap without exact exchange is narrow or closed, as it is here, HSE06's electronic permittivity can be far off.", "The remaining notes are on the crystal's structure and ground state.", "The crystal lies 8 meV per atom above another structure of this formula, in space group P-3m1.", "At its size, the gap in r²SCAN+rVV10 is typically 20 to 40% too narrow, by our tests, and can be under half the real one."]}, "run_times": {"this_property": ["HSE06 single point (3 atoms, 64 k-points): 6 s on 16 vCPUs (Intel Xeon).", "HSE06 DFPT permittivity and Born charges with their ground state (3 atoms, 64 k-points): 60 s on 16 vCPUs (Intel Xeon).", "HSE06 DFPT permittivity and Born charges with their ground state (3 atoms, 256 k-points, further k-points of its own for the field's response): 20 s on 16 vCPUs (AMD EPYC).", "Together these used 23 vCPU-minutes."]}}